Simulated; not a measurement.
{"formula": "EuNpO4(OH)·H2O", "space_group": "P-1", "property": "Bader charges", "method": {"name": "r²SCAN, with Bader's analysis of the density", "program": "our DFT code", "known_error": "In our tests on over 100 crystals, our DFT code's and VASP's mean charges of an element differed by 0.01 e in the median, and by about 0.3 e at most, in perchlorates, where our DFT code's match a calculation with all the electrons."}, "notes": ["Sites are numbered by element in the order of the structure's list, and are given only where an element's atoms differ by 0.05 e or more.", "A Bader charge is not an oxidation state: in a salt it's usually smaller, and in an alloy it also counts how the atoms share the space.", "Our own script averages the atoms' charges, and gives any maximum of the density on a bond between two like atoms of a non-metal or metalloid to those atoms.", "Electrons between the atoms, as in an electride, count as an atom's unless the density has a maximum there.", "The values leave out spin–orbit coupling.", "The remaining notes are on the crystal's structure and ground state.", "r²SCAN can make the volume of a compound of divalent Eu 5% too small. It also binds trivalent Eu too weakly, by about 0.6 eV for each Eu atom beyond its usual error, in our test against measurement.", "A partly filled 5f shell has several states in r²SCAN, and a calculation can end in one that is up to 0.1 eV per atom above the lowest, with another gap and another ranking of the magnetic orders.", "The ground state's moments on neptunium are the spins alone, without the orbital moments that spin–orbit coupling brings. The real moments on neptunium, and their order, may be quite different, or they may vanish.", "r²SCAN can give a metal moments that are too large, or that the real one lacks, and can choose the wrong order."], "caution": "The crystal's structure or ground state is in some doubt; see the notes after the results.", "values": {"mean_charges_e": {"Eu": 2.13, "Np": 2.84, "O": -1.14, "H": 0.62}, "charges_of_unlike_sites_e": {"O1": -1.1, "O2": -1.12, "O3": -1.01, "O4": -1.25, "O5": -1.3, "O6": -1.07}, "mean_basin_volumes_Å3": {"Eu": 15.2, "Np": 14.6, "O": 15.2, "H": 1.8}}, "structure": {"cell": {"a": 6.758, "b": 6.65, "c": 6.542, "alpha": 86.85, "beta": 65.9, "gamma": 71.66}, "sites": [["Eu", "2i", 0.1724, 0.4902, 0.1795], ["Np", "1a", 0, 0, 0], ["Np", "1h", 0.5, 0.5, 0.5], ["O", "2i", 0.0725, 0.2674, 0.9868], ["O", "2i", 0.1925, 0.4913, 0.5452], ["O", "2i", 0.1788, 0.8559, 0.1541], ["O", "2i", 0.3155, 0.869, 0.6435], ["O", "2i", 0.3485, 0.1259, 0.2533], ["O", "2i", 0.4594, 0.4653, 0.8063], ["H", "2i", 0.2883, 0.9657, 0.5341], ["H", "2i", 0.3408, -0.0005, 0.1911], ["H", "2i", 0.488, 0.0975, 0.2811]], "relaxed_in": "r²SCAN", "starting_structure": "a guess, made by putting other elements into another crystal's structure, and relaxing or resizing it with learned potentials"}, "ground_state": {"method": "r²SCAN", "program": "our DFT code", "energy_above_hull_meV_per_atom": 0, "magnetic_order": "ferrimagnetic", "kind_of_order_is_decided_in_this_method": false}, "notes_on_the_results": {"notes": ["The remaining notes are on the crystal's structure and ground state.", "Its Eu has a moment of about 6 μB, which marks it as trivalent, or nearly so. The real trivalent ion has no moment in its ground state, since its orbital moment, which is left out here, cancels its spin. r²SCAN also puts its one empty majority-spin 4f level at or just above the Fermi level, which closes any real gap or makes it far too narrow.", "The magnetic order is undecided, since the lowest states are too close to rank with confidence.", "The ground state's Fermi level lies about 0.1 eV below a gap of about 1.5 eV, with 2 holes between them for every 22 atoms. r²SCAN puts europium's filled 4f states too high, which often closes a gap, and then makes its magnetic order unreliable. In that functional the crystal's electrons nearly fill whole bands, so the real one may well be a semiconductor. r²SCAN puts the filled 5f levels of neptunium too high and the empty ones too low, which can close a gap, and then makes its magnetic order unreliable. Such salts are usually insulators, so the real crystal may well have a gap."]}, "run_times": {"this_property": ["Our DFT code, r²SCAN single point with Bader charges, with its SCF unconverged (22 atoms, 384 k-points, spin-polarised): 10 min on 16 vCPUs (Intel Xeon).", "Our DFT code, r²SCAN single point with Bader charges (22 atoms, 384 k-points, spin-polarised): 8.6 min on 32 vCPUs (AMD EPYC).", "Together these used 7.3 vCPU-hours."]}}